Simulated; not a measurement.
{"formula": "TlNdS2", "space_group": "R-3m", "property": "point defect", "of": {"defect": "Mg on Nd's site"}, "method": {"name": "r²SCAN+rVV10 supercell at one k-point, searched from several starting structures in PBEsol, corrected for its size, and set against HSE06's band edges", "program": "VASP 6.6.1, with our DFT code for the band edges and the permittivity, and pydefect 0.10.1 for the correction", "known_error": "Twenty-four acceptors' levels were 0.26 eV from measured ones on average, and mostly too deep; formation energies were 0.5 eV off for Schottky and Frenkel pairs, nearly all in halides, and a like calculation of neutral oxygen vacancies was 0.8 eV off."}, "notes": ["Charges from +1 to −1 were calculated, in a supercell of 48 atoms whose images lie 11.4 Å apart. There, at one mean-value k-point, away from Γ, VASP relaxed ten defect structures with PBEsol, and then, with r²SCAN+rVV10, the best at each charge that the defect held. A relaxation stops, often at its first step in the second functional, once it is predicted to gain under 4 meV more in the first or 8 meV in the second, and that gain is counted. One that runs out of steps may have up to 50 meV left. The size correction (after Kumagai and Oba) uses a static permittivity of 20 to 27 by axis.", "Only the nearest neighbours are listed, so longer bonds may be left out.", "The remaining notes are on the crystal's structure and ground state.", "Nd is calculated as trivalent, with its 4f electrons held in the core, so their moment and levels are left out. Its PAW file is pslibrary's, regenerated with an added f projector that was set by agreement with VASP.", "The gap in r²SCAN+rVV10 is typically 20 to 30% too narrow, by our tests.", "The ground state's values with spin–orbit coupling are our DFT code's without it, plus the changes that VASP finds in r²SCAN, since our DFT code can't add it with our PAW files that hold 4f electrons in the core."], "values": {"host_band_gap_eV": 2.16, "stable_charges": [0, -1], "transition_levels": [{"charges": "0/-1", "above_valence_band_eV": 0.01, "below_conduction_band_eV": 2.15, "kind": "shallow acceptor"}], "formation_energy_with_fermi_level_at_valence_band_top_eV": {"+1": 1.64, "0": 1.03, "-1": 1.04}, "formation_energy_with_fermi_level_in_mid_gap_eV": -0.04, "growth_for_these_energies": {"favours_the_defect": "most", "chemical_potentials_from_elements_at_0_K_eV": {"Mg": -3.17, "Nd": -5.76}, "in_equilibrium_with": ["solid MgS from the Materials Project", "solid Nd₁₀S₁₉ from the Materials Project", "solid Tl₂S from the Materials Project"]}}, "structure": {"cell": {"a": 4.145, "c": 22.288}, "sites": [["Tl", "3a", 0, 0, 0], ["Nd", "3b", 0, 0, 0.5], ["S", "6c", 0, 0, 0.2358]], "relaxed_in": "r²SCAN+rVV10", "starting_structure": "a calculated one from the Materials Project"}, "ground_state": {"method": "r²SCAN+rVV10", "program": "our DFT code", "energy_above_hull_meV_per_atom": 0, "magnetic_order_without_4f_moments": "none"}, "notes_on_the_results": {"notes": ["Aligned by the mean electrostatic potential, HSE06's valence-band top lies 0.19 eV below r²SCAN+rVV10's, and its conduction-band bottom 0.20 eV above r²SCAN+rVV10's, whose gap is 1.76 eV with the supercell's settings. These values leave out spin–orbit coupling, which hardly changes the ground state's gap. The 4f electrons of Nd are held in the core, so any band edge, level or trapping that they would bring is left out. Unless it is said below, a deep level stays put while those edges move, so its depth changes by that edge's shift.", "The level (0/−1) is shallow: no deeper state of its hole was found by a search that began in PBEsol, and a hydrogen-like model with a calculated band mass of 0.35 free-electron masses binds it by under 0.01 eV. No positive state was found to be stable in the gap (though the crossing (+1/−1) lies only 0.30 eV inside the valence band).", "At a charge of −1, it has 6 S at 2.73 to 2.76 Å, where Nd had 6 S at 2.85 Å.", "At a charge of +1 it or the atoms near it can rearrange, but the best such structure that was found misses being stable by 0.60 eV where it comes nearest: it has 6 S at 2.49 to 2.91 Å, where Nd had 6 S at 2.85 Å, and lies 0.5 Å off the site, and 2 S atoms have moved 0.9 Å towards the defect's site, and two S have formed a bond of 2.16 Å.", "With the Fermi level less than 1.12 eV below the conduction-band bottom its energy is below zero, so it would form until it had pushed the Fermi level back."]}, "run_times": {"this_property": ["Our DFT code, r²SCAN single point, 2 runs (4 atoms): 5 s (100 k-points) and 6 s (392 k-points) on 4 vCPUs (AMD EPYC).", "Our DFT code, r²SCAN single point with band energies, 3 runs (4 atoms): from 6 s (100 k-points, bands at 42 k-points) to 8 s (100 k-points, bands at 68 k-points) on 4 vCPUs (AMD EPYC), summing to 20 s.", "Our DFT code, HSE06 single point with band energies, 2 runs (4 atoms, 100 k-points): 2.1 min (bands at 1 k-point) and 2.5 min (bands at 3 k-points) on 16 vCPUs (AMD EPYC).", "Our DFT code, r²SCAN DFPT Γ-point phonons, permittivity and Born charges with their ground state (4 atoms, 196 k-points, 256-point k-mesh for the field's response in a reduced basis, 1,920-point k-mesh for the sum of the electric susceptibility): 4.1 min on 4 vCPUs (AMD EPYC).", "pydefect, finite-size charge corrections, 10 runs: 2 s each on 4 vCPUs (AMD EPYC), summing to 20 s.", "Its runs, timed or not, include those on the perfect crystal, and any on an element, but not those behind its hull of competing phases."]}}